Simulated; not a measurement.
{"material": "amorphous Si₈₃Mg₁₀Sr₇ oxide", "family": "silicate glasses and oxynitrides", "design": {"base": "Si", "second": "Mg", "second_percent": 10, "third": "Sr", "third_percent": 7, "fourth": null, "fourth_percent": 0, "nitrogen": 0}, "nominal_atomic_percent": {"Mg": 3.53, "O": 64.66, "Si": 29.33, "Sr": 2.47}, "method": "One cell of this glass, which learned potentials quenched from the melt and DFT then relaxed. One cell's values scatter about the glass's. Springs kept the hot anions from pairing. So fast a quench leaves more disorder than a real glass has, and the composition may really crystallise or unmix. VASP then calculated the cells in r²SCAN+rVV10 at one k-point, without spin. A cell counts as relaxed if no force is over 0.15 eV/Å. A learned potential proposes how the ions follow a strain or a field, and directions in which it slides are pinned. That can leave one cell's modulus a fifth too high. The moduli are Voigt's averages, an upper bound. Neighbours are counted within 1.32 times the cation's usual distance to its three nearest anions, and their means are over the cations. The mean bond length averages each kind of bond's median. The formation energy is from the elements' crystals and molecules, whose runs had their own cutoff and k-meshes, with no correction. The electrons' responses are plain r²SCAN's. The spectrum is of independent electrons on a finer mesh, with the empty bands raised by HSE06's shift. Tauc's line is fitted where α is 30,000 to 200,000 per cm, and no gap is given where it ends well below the cells' lowest transitions. The index is at 633 nm, from ε∞ in a finite field, with that spectrum's dispersion.", "check_against_measurements": {"summary": "Against measurements on dense films and bulk glasses of oxides and oxynitrides, this method's mean error, and its root-mean-square error in a change, were: density 1% low and 5% (45 cases); Young's modulus 18% low and 21% (29 cases); index 1% high and 3% (34 cases); dielectric constant κ 3% low and 37% (76 cases); Tauc gap 13% low and 23% (31 cases, and 1 with no value). Over amorphous materials of all sorts, they were 1% high and 2% for 50 bond lengths, and 1% high and 13% for 53 coordination numbers. No formation energy or thermal conductivity was compared.", "properties": {"density": {"bar": "met", "least_change_taken_as_resolved": "12%"}, "Young's modulus": {"bar": "missed, with an error in a change of 21% (23% among films), against a bar of 11% and 64% for predicting no change", "least_change_taken_as_resolved": "26%"}, "refractive index": {"bar": "missed, with an error in a change of 4.1% among films, against a bar of 3.5% and 19% for predicting no change", "least_change_taken_as_resolved": "7%"}, "dielectric constant κ": {"bar": "missed, with an error in a change of 37% (45% among films), against a bar of 15% and 90% for predicting no change", "least_change_taken_as_resolved": "57%"}, "Tauc gap": {"bar": "missed, with an error in a change of 23%, against a bar of 9% and 39% for predicting no change", "least_change_taken_as_resolved": "26%"}, "mean bond length": {"bar": "missed, with an error in a change of 2.7% among films, against a bar of 2% and 22% for predicting no change", "least_change_taken_as_resolved": "4%"}, "mean coordination number": {"bar": "missed, with an error in a change of 13% (15% among films), against a bar of 10% and 69% for predicting no change", "least_change_taken_as_resolved": "17%"}}}, "atoms_in_the_cell": {"Mg": 3, "O": 64, "Si": 29, "Sr": 3}, "density_g_per_cm3": 2.447, "youngs_modulus_gpa": 57.383, "mean_coordination": 4.257, "mean_bond_length_angstrom": 1.808, "formation_energy_ev_per_atom": -2.979, "static_dielectric_constant": 5.782, "refractive_index": 1.495, "tauc_gap_ev": 6.821, "bulk_modulus_gpa": 27.368, "shear_modulus_gpa": 24.938, "electronic_dielectric_constant": 2.21, "hse06_gap_between_levels_at_gamma_ev": 5.935, "failures": [], "structure_from_the_learned_potential": {"cubic_cell_side_angstrom": 11.401, "positions_angstrom": {"Mg": [[1.922, 11.02, 7.428], [0.704, 1.55, 4.356], [3.059, 5.899, 6.619]], "O": [[1.377, 7.542, 0.984], [2.79, 1.675, 7.497], [1.691, 2.773, 5.412], [0.591, 11.165, 5.997], [9.485, 10.737, 5.121], [2.753, 5.553, 2.13], [11.2, 4.785, 7.191], [6.985, 6.664, 8.624], [2.245, 1.122, 10.104], [10.254, 2.285, 7.263], [0.634, 2.888, 2.725], [1.402, 7.095, 3.6], [6.267, 5.215, 3.712], [8.075, 1.62, 5.881], [1.888, 9.892, 11.098], [6.671, 11.237, 1.276], [4.927, 6.591, 6.953], [3.572, 3.425, 0.812], [11.265, 9.617, 1.298], [4.14, 1.741, 5.119], [7.818, 8.656, 10.104], [9.705, 6.637, 5.961], [8.745, 6.096, 10.565], [2.607, 9.063, 4.861], [4.699, 7.975, 9.316], [7.334, 0.002, 10.258], [9.674, 3.997, 9.136], [0.158, 0.45, 0.0], [10.288, 1.993, 4.611], [10.489, 9.05, 6.914], [8.165, 2.112, 1.441], [3.316, 10.072, 8.358], [3.954, 1.404, 2.351], [8.416, 10.389, 8.179], [9.554, 3.908, 2.846], [11.215, 4.907, 4.559], [5.773, 3.148, 2.128], [9.705, 10.28, 10.589], [5.002, 10.373, 10.478], [0.005, 5.536, 10.363], [9.356, 11.284, 1.612], [0.041, 8.964, 4.633], [7.875, 8.416, 6.624], [2.228, 0.251, 3.872], [9.497, 7.367, 8.482], [0.686, 10.751, 8.903], [9.799, 3.854, 0.254], [0.191, 5.334, 2.024], [2.425, 9.561, 2.25], [6.995, 10.73, 5.839], [5.198, 5.533, 1.218], [7.614, 4.733, 1.375], [2.448, 5.782, 8.451], [4.944, 5.343, 9.266], [2.991, 5.549, 10.98], [1.526, 7.154, 6.249], [4.392, 10.7, 3.818], [7.666, 0.478, 3.54], [9.032, 4.093, 5.85], [5.911, 9.78, 7.998], [3.218, 3.412, 9.483], [5.216, 1.473, 11.395], [3.852, 4.036, 6.41], [0.756, 2.901, 8.925]], "Si": [[9.463, 2.467, 5.846], [3.703, 5.07, 0.941], [7.946, 0.597, 1.966], [10.313, 5.141, 5.862], [6.233, 4.737, 2.227], [10.426, 10.782, 0.546], [7.253, 9.844, 7.151], [8.756, 3.621, 1.491], [1.404, 9.162, 1.07], [11.131, 4.146, 3.122], [2.269, 2.258, 8.927], [4.698, 2.333, 1.276], [10.869, 10.091, 5.677], [2.869, 10.103, 3.687], [1.387, 6.414, 2.17], [5.351, 6.728, 8.49], [3.098, 2.665, 6.069], [8.215, 7.193, 9.514], [4.654, 9.595, 9.032], [1.255, 11.201, 10.288], [8.11, 0.203, 5.059], [3.817, 0.84, 3.836], [9.934, 4.973, 10.435], [10.847, 3.491, 8.139], [5.996, 0.041, 11.19], [3.378, 5.028, 9.479], [8.312, 10.197, 9.784], [9.369, 7.887, 6.929], [1.336, 8.007, 4.919]], "Sr": [[0.955, 3.241, 0.342], [6.273, 4.741, 5.921], [0.783, 7.397, 8.858]]}}, "structure_relaxed_by_dft": {"cubic_cell_side_angstrom": 11.384, "positions_angstrom": {"Mg": [[1.919, 11.01, 7.401], [0.699, 1.509, 4.374], [3.06, 5.894, 6.594]], "O": [[1.345, 7.527, 0.971], [2.795, 1.676, 7.475], [1.688, 2.763, 5.39], [0.591, 11.171, 5.966], [9.457, 10.726, 5.125], [2.729, 5.548, 2.122], [11.19, 4.783, 7.194], [6.979, 6.665, 8.611], [2.261, 1.118, 10.095], [10.24, 2.28, 7.256], [0.631, 2.852, 2.722], [1.367, 7.087, 3.582], [6.256, 5.219, 3.725], [8.054, 1.628, 5.883], [1.872, 9.88, 11.07], [6.654, 11.216, 1.276], [4.915, 6.595, 6.943], [3.56, 3.426, 0.812], [11.27, 9.643, 1.337], [4.138, 1.733, 5.102], [7.815, 8.651, 10.095], [9.712, 6.64, 5.948], [8.741, 6.089, 10.556], [2.607, 9.025, 4.845], [4.68, 7.957, 9.322], [7.329, 0.007, 10.243], [9.664, 3.981, 9.136], [0.161, 0.469, 11.382], [10.268, 1.996, 4.604], [10.49, 9.048, 6.907], [8.129, 2.113, 1.422], [3.308, 10.064, 8.339], [3.957, 1.385, 2.332], [8.415, 10.381, 8.162], [9.527, 3.883, 2.854], [11.204, 4.886, 4.556], [5.756, 3.156, 2.135], [9.705, 10.263, 10.587], [4.994, 10.359, 10.466], [0.021, 5.511, 10.357], [9.341, 11.285, 1.619], [0.033, 8.967, 4.614], [7.87, 8.41, 6.607], [2.23, 0.23, 3.851], [9.487, 7.359, 8.469], [0.676, 10.773, 8.869], [9.786, 3.847, 0.266], [0.17, 5.304, 2.02], [2.454, 9.526, 2.23], [6.966, 10.726, 5.84], [5.182, 5.536, 1.227], [7.6, 4.74, 1.382], [2.451, 5.752, 8.418], [4.951, 5.33, 9.248], [2.993, 5.553, 10.954], [1.497, 7.136, 6.236], [4.404, 10.675, 3.815], [7.643, 0.497, 3.542], [9.022, 4.097, 5.854], [5.911, 9.744, 8.007], [3.235, 3.401, 9.471], [5.224, 1.487, 11.371], [3.851, 4.034, 6.384], [0.768, 2.893, 8.918]], "Si": [[9.445, 2.469, 5.843], [3.689, 5.072, 0.938], [7.923, 0.602, 1.967], [10.311, 5.139, 5.859], [6.22, 4.745, 2.236], [10.416, 10.783, 0.558], [7.239, 9.831, 7.144], [8.732, 3.616, 1.493], [1.407, 9.146, 1.064], [11.109, 4.11, 3.126], [2.282, 2.251, 8.915], [4.692, 2.337, 1.27], [10.849, 10.09, 5.666], [2.886, 10.066, 3.674], [1.353, 6.396, 2.156], [5.345, 6.726, 8.48], [3.096, 2.661, 6.048], [8.208, 7.186, 9.507], [4.64, 9.578, 9.028], [1.251, 11.194, 10.264], [8.084, 0.211, 5.058], [3.815, 0.828, 3.819], [9.925, 4.961, 10.432], [10.837, 3.481, 8.139], [5.99, 0.045, 11.172], [3.382, 5.017, 9.459], [8.314, 10.189, 9.771], [9.365, 7.887, 6.918], [1.316, 7.992, 4.902]], "Sr": [[0.952, 3.21, 0.345], [6.262, 4.74, 5.934], [0.771, 7.339, 8.817]]}}, "run_times": ["melt and quench on the learned potential PET-MAD-S 1.6 (with VASP's single points, to correct its pressure), 6 runs (99 atoms): 6,305 to 6,768 s each on 4 vCPUs (AMD EPYC).", "r²SCAN+rVV10 relaxation in VASP, 6 runs (99 atoms): 250 to 1,508 s each on 16 vCPUs (AMD EPYC, Intel Xeon).", "r²SCAN response to a field in VASP, 4 runs (99 atoms): 1,379 to 2,294 s each on 16 vCPUs (AMD EPYC).", "r²SCAN response to a field in VASP (again, by damped steps, as the Born charges had missed their sum rule), 2 runs (99 atoms): 2,417 to 2,429 s each on 16 vCPUs (AMD EPYC).", "r²SCAN+rVV10 force constants in VASP, 4 runs (99 atoms): 551 to 899 s each on 16 vCPUs (AMD EPYC).", "r²SCAN+rVV10 elastic constants in VASP, 6 runs (99 atoms): 697 to 1,144 s each on 16 vCPUs (AMD EPYC, Intel Xeon).", "HSE06 levels in VASP, 4 runs (99 atoms): 133 to 307 s each on 16 vCPUs (AMD EPYC).", "r²SCAN optical spectrum in VASP, 4 runs (99 atoms): 466 to 853 s each on 16 vCPUs (AMD EPYC)."]}